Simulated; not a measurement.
{"formula": "MgNi3As2", "space_group": "C2/m", "property": "relaxed structure and formation energy", "method": {"name": "r²SCAN", "program": "dft", "known_error": "On compounds other than oxides and halides in our tests, it missed measured formation enthalpies by 0.06 eV per atom and volumes by 1.6% on average. Its competing phases and elements may have used any of our builds. Put on one zero, their energies agreed within 0.13 meV per atom in nine of ten, but about one magnetic run in fifty ended in another state."}, "notes": ["A learned potential took the relaxation's first steps, and DFT finished it. No distortion of lower symmetry was looked for, except any that an order of spins or orbitals brings, so the crystal may be unstable against one.", "The hull is built from a list of measured and predicted phases of these elements, in the same method. Most of those were relaxed by a learned potential and then loosely by DFT, which in a few left the potential's cell as it was.", "In our tests the cohesive energies of 22 transition metals missed by 0.4 eV per atom on average, and a compound carries its elements' errors in proportion.", "The states at the Fermi level are averaged over about 0.1 eV.", "A label such as Ni1 counts that element's sites, in the structure's order.", "The formation energy is relative to hcp Mg, ferromagnetic fcc Ni and black As (not its usual form)."], "values": {"formation_energy_eV_per_atom": -0.299, "energy_above_hull_meV_per_atom": 90, "cohesive_energy_eV_per_atom": 3.87, "band_gap_eV": 0.0, "states_at_fermi_level_per_eV_per_atom": 0.57, "unenhanced_sommerfeld_coefficient_mJ_per_K2_per_mol_of_atoms": 1.35, "density_g_per_cm3": 7.07, "volume_Å3_per_atom": 13.72, "magnetic_order": "none", "dimensions_of_bonding": 3, "is_polar": false, "nearest_neighbours_Å": {"Ni–As": 2.29, "Mg–Ni": 2.75}, "neighbours": {"Mg": "6 Ni at 2.75 to 2.92 Å, 6 As (2 at 2.77, 2 at 2.85 and 2 at 2.99 Å) and 1 Mg at 3.32 Å [distorted MgAs₆ trigonal prism; 1 more As at 3.35 Å]", "Ni1": "3 As (2 at 2.29 and 1 at 2.31 Å), 5 Ni (1 at 2.56, 2 at 2.61 and 2 at 2.69 Å) and 1 Mg at 2.75 Å", "Ni2": "4 As (1 at 2.32, 1 at 2.47 and 2 at 2.49 Å), 5 Ni (1 at 2.48, 2 at 2.60 and 2 at 2.61 Å) and 3 Mg (2 at 2.84 and 1 at 2.92 Å) [NiAs₄ tetrahedron, angles 100 to 115°]", "Ni3": "4 As (1 at 2.34, 1 at 2.38 and 2 at 2.45 Å), 3 Ni (1 at 2.48 and 2 at 2.69 Å) and 2 Mg at 2.78 Å [1 more As at 3.15 Å]", "As1": "7 Ni at 2.31 to 2.49 Å and 2 Mg at 2.77 Å", "As2": "4 Ni (2 at 2.29, 1 at 2.34 and 1 at 2.47 Å) and 4 Mg (2 at 2.85 and 2 at 2.99 Å)"}, "lowest_mixture_of_other_formulas": [{"formula": "Ni12As5", "space_group": "I4/m", "share_of_atoms": 0.645, "formation_energy_eV_per_atom": -0.224, "structure_is_by_analogy": true}, {"formula": "Mg3As2", "space_group": "Ia-3", "share_of_atoms": 0.278, "formation_energy_eV_per_atom": -0.794, "structure_is_from": "the Materials Project"}, {"formula": "Ni11As8", "space_group": "P4_12_12", "share_of_atoms": 0.077, "formation_energy_eV_per_atom": -0.309, "structure_is_from": "the Materials Project"}], "energy_above_that_mixture_meV_per_atom": 90}, "structure": {"cell": {"a": 14.656, "b": 3.812, "c": 6.274, "beta": 110.06}, "sites": [["Mg", "4i", 0.1185, 0, 0.1432], ["Ni", "4i", 0.0749, 0, 0.6807], ["Ni", "4i", 0.3101, 0, 0.0973], ["Ni", "4i", 0.3519, 0, 0.516], ["As", "4i", 0.2359, 0, 0.7052], ["As", "4i", 0.4892, 0, 0.2236]], "relaxed_in": "r²SCAN", "before_relaxation": {"source": "a calculated one from the Alexandria database", "space_group": "C2/m", "cell": {"a": 14.847, "b": 3.863, "c": 6.258, "beta": 109.19}, "sites": [["Mg", "4i", 0.119, 0, 0.146], ["Ni", "4i", 0.0749, 0, 0.6801], ["Ni", "4i", 0.3098, 0, 0.0953], ["Ni", "4i", 0.3552, 0, 0.5171], ["As", "4i", 0.235, 0, 0.7001], ["As", "4i", 0.4882, 0, 0.2213]]}}, "notes_on_the_results": {"notes": ["Through its 6 As, Mg shares faces with 3 Mg, edges with 2 Mg and 8 Ni, and corners with 14 Ni. Through its 3 As, Ni1 shares edges with 2 Mg and 2 Ni, and corners with 6 Mg and 8 Ni (Ni–As–Ni 69 to 149°). Through its 4 As, Ni2 shares edges with 3 Mg and 5 Ni, and corners with 4 Mg and 11 Ni (Ni–As–Ni 100 to 157°). Through its 4 As, Ni3 shares edges with 3 Mg and 3 Ni, and corners with 4 Mg and 15 Ni (Ni–As–Ni 69 to 157°).", "Another structure of this formula, one from Alexandria in space group C2/m too but with its atoms arranged differently, lies 78 meV per atom below the crystal. That structure has a formation energy of −0.377 eV per atom and 13.9 Å³ per atom, and is listed with 18 atoms in its primitive cell. On its own mesh of k-points, that structure's gap is zero in r²SCAN.", "No lower state came from starting with parallel or opposed spins."]}, "run_times": {"relaxation_and_ground_state": ["The learned potential PET-OMat, first guess at the structure, which DFT may not use (12 atoms): 20 s on 4 vCPUs (Intel Xeon).", "r²SCAN single point, 2 runs (12 atoms): 28 s (200 k-points, light settings) and 36 s (60 k-points, spin-polarised) on 4 vCPUs (Intel Xeon).", "r²SCAN single point, 9 runs (12 atoms): from 13 s (200 k-points, spin-polarised, light settings) to 29 s (600 k-points) on 16 vCPUs (Intel Xeon), summing to 2.8 min.", "r²SCAN relaxation (12 atoms, 240 k-points, 9 steps): 22 s on 16 vCPUs (Intel Xeon).", "r²SCAN single point with band energies (12 atoms, 300 k-points, bands at 404 k-points): 31 s on 16 vCPUs (Intel Xeon).", "Together these used 64 vCPU-minutes."]}}